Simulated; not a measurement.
{"formula": "CaYSc2", "space_group": "P4mm", "property": "a calculation that gave no result", "of": {"calculation": "a calculation of field gradients", "settings": {"element": "Sc", "spin_orbit": false}}, "method": {"name": "a calculation of field gradients, for the crystal as relaxed in r²SCAN", "program": "dft"}, "notes": ["The remaining notes are on the crystal's structure and ground state.", "r²SCAN can give a metal moments that are too large, or that the real one lacks, and can choose the wrong order."], "structure": {"cell": {"a": 3.605, "c": 9.607}, "sites": [["Ca", "1a", 0, 0, 0], ["Y", "1b", 0.5, 0.5, 0.305], ["Sc", "1a", 0, 0, 0.5281], ["Sc", "1b", 0.5, 0.5, 0.7247]], "relaxed_in": "r²SCAN", "starting_structure": "a calculated one from the Alexandria database"}, "ground_state": {"method": "r²SCAN", "program": "dft", "energy_above_hull_meV_per_atom": 105, "magnetic_order": "ferrimagnetic"}, "notes_on_the_results": {"notes": ["The electrons settled in another state when they were calculated again."]}, "run_times": {"this_calculation": ["r²SCAN single point with electric field gradients, 2 runs (4 atoms, 7,744 k-points, spin-polarised): 2.7 to 4.4 min each on 16 vCPUs."]}}